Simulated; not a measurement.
{"property": "how strain changes a point defect's energies", "host": "zinc-blende ZnSe", "formula": "ZnSe", "defect": "In on a site of Zn paired with an interstitial H", "symbol": "In_Zn–H_i", "method": "Plane-wave PAW DFT, in a supercell of 256 sites with one k-point away from Γ, Gaussian smearing of 0.01 eV and no symmetry, at 0 K and without vibrations, dispersion or spin–orbit coupling. Each charge starts from its own lowest site, structure and spin, which a search of many sites, rebonded shapes and random moves had found in r²SCAN and HSE06, without strain and with an older build. HSE06 relaxed the atoms to 0.005 eV/Å without strain, and to 0.01 at each strain of the series. DD-r²SCAN and r²SCAN each moved the atoms again, without strain. Each method has its own lattice and elastic constants, and its cutoff's middle is 510 eV in HSE06, 570 eV in DD-r²SCAN and 570 eV in r²SCAN. DD-r²SCAN is a dielectric-dependent global hybrid on r²SCAN, whose 15.6% of exact exchange is the inverse of r²SCAN's optical permittivity. G₀W₀ gives only the slope of the host's gap, on r²SCAN's orbitals and lattice and among 6×6×6 k-points. Each relaxed cell was searched for lower electronic states. A strained one starts from the unstrained structure and magnetic order, so another form may come lower under strain. Dipoles come from the stress less the perfect supercell's, averaged over the defect's own symmetry. Charged formation energies have Kumagai and Oba's correction, with r²SCAN's static permittivity and its slope in the strain. Their dipoles take the band edge's own slope, in place of the program's estimated offset.", "known_error": "Against measurements, and as a share of their mean size, HSE06 missed the volumes of 12 dopants in Si, Ge, GaAs and diamond by 20% on average, the pressure shifts of 16 levels in Si, Ge, GaAs and InP by 19%, and the traceless dipoles of 6 defects in Si and diamond by 26%, with every clear sign right. Most of those levels' shifts are largely the band's own. No other host was checked, and so no oxide or nitride.", "definitions": "Strain and stress are positive in tension. The conventional cell's a lies along x and its b in the plane of x and y, and tensors are listed as xx, yy, zz, yz, xz and xy. The elastic dipole is minus the formation energy's slope in the strain, with the atoms' chemical potentials fixed. The relaxation volume is that energy's slope in the pressure, where 1 Å³ is 6.24 meV/GPa. It's the crystal's change of volume at a fixed number of sites. An atom's listed neighbours are only its nearest, and may leave out bonds that are over about a tenth longer. A charged defect's values depend on where its electrons go, and have the Fermi level tied to the valence band's top unless they name the conduction band. Where a strain splits either edge, dipoles and slopes take its mean, while the series takes the highest valence state and the lowest conduction one. Under biaxial strain the crystal is a film on the named plane with a free face, and under uniaxial stress a bar along the named direction with free sides, both by linear elasticity. Slopes are for the printed orientation under each equivalent plane or direction. The series takes at each sign the one that lowers the energy most, as if the defect could turn. Each charge is oriented and turned by itself, so the difference of two charges' printed slopes needn't be a level's.", "notes": ["At the charge +2: In the search this pair lay above its separated parts at every Fermi level, so it isn't bound, and would last only while they can't move.", "At a biaxial strain of -2% in HSE06, the charge +2 may have changed its form, as an atom moved 0.43 Å."], "host_crystal": {"space_group": "F-43m", "a_b_c_Å": {"HSE06": [5.701, 5.701, 5.701], "DD-r²SCAN": [5.664, 5.664, 5.664], "r²SCAN": [5.667, 5.667, 5.667]}, "volume_per_atom_Å3": {"HSE06": 23.16, "DD-r²SCAN": 22.71, "r²SCAN": 22.74}, "bulk_modulus_GPa": {"HSE06": 62, "DD-r²SCAN": 67, "r²SCAN": 65}, "elastic_constants_in_HSE06_GPa": {"C11": 87, "C12": 50, "C44": 40}, "band_gap_eV": {"HSE06": 2.34, "DD-r²SCAN": 2.82, "r²SCAN": 1.88}, "gap_under_pressure_meV_per_GPa": {"HSE06": 72.2, "DD-r²SCAN": 69.9, "r²SCAN": 65.7, "G₀W₀": 77.5}, "dipole_to_add_per_unit_charge_for_the_conduction_band_in_HSE06_eV": [4.5, 4.5, 4.5, 0.0, 0.0, 0.0]}, "states": [{"charge": 2, "net_spin_μB": 0, "structure_in_HSE06": {"point_group_within_0.04_Å": "1", "in_words": "One H lies between the sites, with 1 Se at 1.47 Å. One In has 4 Se at 2.56 to 2.67 Å, and lies 0.21 Å from a site of Zn, which in the perfect crystal has 4 neighbours at a mean 2.47 Å. The host's other largest moves are Zn by 0.79 Å and Se by 0.41 Å.", "nearest_atoms_Å": ["In 1.09 -0.44 1.08", "H -1.09 0.44 -1.08", "Se -0.28 1.38 -0.29", "Zn -2.36 -0.81 -2.38", "Se -0.55 -1.86 2.45", "Se 2.50 1.16 2.49", "Se 2.46 -1.86 -0.56"]}, "Bader_charges_and_volumes_in_HSE06": "H -0.10 e and 7.1 Å³; In +1.17 e and 20.6 Å³; the perfect host's Se -0.86 e and 31.6 Å³; the perfect host's Zn +0.86 e and 14.7 Å³", "elastic_dipole_eV": {"HSE06": [12.3, 12.2, 12.4, 0.8, 0.7, 0.7], "DD-r²SCAN": [13.0, 12.8, 13.0, 0.7, 0.6, 0.7], "r²SCAN": [13.0, 12.9, 13.0, 0.7, 0.5, 0.7]}, "relaxation_volume_Å3": {"HSE06": 31.6, "DD-r²SCAN": 30.9, "r²SCAN": 31.8}, "relaxation_volume_with_the_Fermi_level_at_the_conduction_band_Å3": {"HSE06": 54.8, "DD-r²SCAN": 53.3, "r²SCAN": 52.8}, "slopes_of_the_formation_energy": {"meV_per_%_of_biaxial_strain": {"(0 0 1)": {"HSE06": -102, "DD-r²SCAN": -105, "r²SCAN": -106}, "(0 1 0)": {"HSE06": -107, "DD-r²SCAN": -108, "r²SCAN": -108}, "(1 0 0)": {"HSE06": -104, "DD-r²SCAN": -105, "r²SCAN": -106}}, "meV_per_%_of_strain_under_uniaxial_stress": {"[1 1 0]": {"HSE06": -59, "DD-r²SCAN": -60, "r²SCAN": -61}, "[1 -1 0], [0 1 -1]": {"HSE06": -44, "DD-r²SCAN": -46, "r²SCAN": -47}, "[1 0 -1]": {"HSE06": -47, "DD-r²SCAN": -49, "r²SCAN": -50}, "[0 1 1], [1 0 1]": {"HSE06": -60, "DD-r²SCAN": -61, "r²SCAN": -60}}}}, {"charge": 0, "net_spin_μB": 0, "structure_in_HSE06": {"point_group_within_0.04_Å": "3m", "in_words": "One H lies between the sites, with 1 In at 1.81 Å. One In has 1 H at 1.81 Å, 3 Se at 2.62 Å and 1 Se at 2.86 Å, and lies 0.55 Å from a site of Zn, which in the perfect crystal has 4 neighbours at a mean 2.47 Å.", "nearest_atoms_Å": ["H 0.52 0.52 -0.52", "In -0.52 -0.52 0.52", "Se 0.69 -2.51 -0.69", "Se -2.51 0.69 -0.69", "Se 0.69 0.69 2.51", "Se -2.17 -2.17 2.17"]}, "Bader_charges_and_volumes_in_HSE06": "H -0.47 e and 7.5 Å³; In +1.22 e and 18.9 Å³", "elastic_dipole_eV": {"HSE06": [5.0, 5.0, 5.0, 1.4, 1.4, -1.4], "DD-r²SCAN": [5.5, 5.5, 5.5, 1.5, 1.5, -1.5], "r²SCAN": [5.6, 5.6, 5.6, 1.5, 1.5, -1.5]}, "relaxation_volume_Å3": {"HSE06": 12.8, "DD-r²SCAN": 13.1, "r²SCAN": 13.7}, "slopes_of_the_formation_energy": {"meV_per_%_of_biaxial_strain": {"(0 0 1), (0 1 0), (1 0 0)": {"HSE06": -42, "DD-r²SCAN": -45, "r²SCAN": -46}}, "meV_per_%_of_strain_under_uniaxial_stress": {"[1 1 0], [1 0 -1], [0 1 -1]": {"HSE06": -7, "DD-r²SCAN": -8, "r²SCAN": -8}, "[1 -1 0], [0 1 1], [1 0 1]": {"HSE06": -35, "DD-r²SCAN": -38, "r²SCAN": -38}}}}], "levels": [{"transition": "(+2/0)", "above_the_valence_band_eV": {"HSE06": 1.12, "DD-r²SCAN": 1.19, "r²SCAN": 0.68}, "growth_of_its_distance_from_the_valence_band_meV_per_GPa": {"HSE06": -59, "DD-r²SCAN": -56, "r²SCAN": -56}, "growth_of_its_distance_from_the_conduction_band_meV_per_GPa": {"HSE06": 131, "DD-r²SCAN": 126, "r²SCAN": 122}}], "agreement_of_the_methods": "Each of the defect's volumes and slopes has 3 methods. Of the 15 that aren't close to zero, they agree on every sign, and their range is a median 6% of the largest size. They agree on the order of the charges' volumes.", "series_in_HSE06": {"hydrostatic_pressure": {"volume_change_%": [-1.5, 0.0, 1.5], "pressure_GPa": [0.97, 0.0, -0.9], "band_gap_eV": [2.406, 2.338, 2.271], "charge_+2": {"change_in_formation_energy_meV": [186, 0, -182], "the_same_at_the_conduction_band_meV": [322, 0, -316], "mean_distance_from_H_to_its_1_nearest_Se_Å": [1.467, 1.467, 1.468], "mean_distance_from_In_to_its_4_nearest_Se_Å": [2.581, 2.59, 2.598]}, "charge_0": {"change_in_formation_energy_meV": [76, 0, -73], "mean_distance_from_H_to_its_1_nearest_In_Å": [1.813, 1.814, 1.813], "mean_distance_from_In_to_its_1_nearest_H_Å": [1.813, 1.814, 1.813]}, "(+2/0)_above_the_valence_band_eV": [1.067, 1.123, 1.177]}, "biaxial_strain_on_(0 0 1)_unless_another_is_named": {"strain_%": [-2.0, -1.0, 0.0, 1.0, 2.0], "stress_GPa": [-1.69, -0.82, 0.0, 0.77, 1.49], "volume_change_per_unit_strain": 0.85, "band_gap_eV": [2.35, 2.347, 2.338, 2.248, 2.16], "rise_of_the_valence_top_beyond_its_mean_slope_meV": [60, 28, 0, 51, 98], "what_spin–orbit_coupling_would_add_to_that_rise_meV": [1, 0, 0, -23, -39], "charge_+2": {"plane": ["(0 0 1)", "(0 0 1)", null, "(0 1 0)", "(0 1 0)"], "change_in_formation_energy_meV": [299, 153, 0, -7, -29], "the_same_at_the_conduction_band_meV": [323, 170, 0, -188, -385], "mean_distance_from_H_to_its_1_nearest_Se_Å": [1.475, 1.47, 1.467, 1.468, 1.469], "mean_distance_from_In_to_its_4_nearest_Se_Å": [2.578, 2.584, 2.59, 2.593, 2.597]}, "charge_0": {"change_in_formation_energy_meV": [91, 44, 0, -40, -77], "mean_distance_from_H_to_its_1_nearest_In_Å": [1.813, 1.813, 1.814, 1.813, 1.812], "mean_distance_from_In_to_its_1_nearest_H_Å": [1.813, 1.813, 1.814, 1.813, 1.812]}, "(+2/0)_above_the_valence_band_eV": [1.018, 1.068, 1.123, 1.106, 1.098]}, "uniaxial_stress_along_[1 1 0]_unless_another_is_named": {"strain_%": [-1.0, 0.0, 1.0], "stress_GPa": [-0.81, 0.0, 0.78], "volume_change_per_unit_strain": 0.43, "band_gap_eV": [2.311, 2.338, 2.292], "rise_of_the_valence_top_beyond_its_mean_slope_meV": [45, 0, 26], "what_spin–orbit_coupling_would_add_to_that_rise_meV": [-19, 0, -5], "charge_+2": {"direction": ["[1 -1 0]", null, "[0 1 1]"], "change_in_formation_energy_meV": [133, 0, -12], "the_same_at_the_conduction_band_meV": [78, 0, -105], "mean_distance_from_H_to_its_1_nearest_Se_Å": [1.467, 1.467, 1.468], "mean_distance_from_In_to_its_4_nearest_Se_Å": [2.587, 2.59, 2.593]}, "charge_0": {"direction": ["[1 1 0]", null, "[1 -1 0]"], "change_in_formation_energy_meV": [6, 0, -36], "mean_distance_from_H_to_its_1_nearest_In_Å": [1.811, 1.814, 1.811], "mean_distance_from_In_to_its_1_nearest_H_Å": [1.811, 1.814, 1.811]}, "(+2/0)_above_the_valence_band_eV": [1.059, 1.123, 1.111]}}, "run_times": ["HSE06 relaxation and search for lower states of the perfect supercell, in the DFT code (256 atoms): 128 s on one H200.", "HSE06 relaxation and search for lower states, in the DFT code, 2 runs (257 atoms): 143 to 155 s each on one H100.", "HSE06 relaxations and searches for lower states under strain of the perfect supercell, in the DFT code, 5 runs (256 atoms): 233 to 467 s each on one H200.", "HSE06 relaxations and searches for lower states under strain of the perfect supercell, in the DFT code (256 atoms): 257 s on one H100.", "HSE06 relaxations and searches for lower states under strain, in the DFT code, 2 runs (257 atoms): 1,068 to 1,142 s each on one H100.", "DD-r²SCAN relaxation and search for lower states of the perfect supercell, in the DFT code (256 atoms): 177 s on one H200.", "DD-r²SCAN relaxation and search for lower states, in the DFT code, 2 runs (257 atoms): 200 to 205 s each on one H100.", "r²SCAN relaxation and search for lower states of the perfect supercell, in the DFT code (256 atoms): 510 s on 32 vCPUs (Intel Xeon).", "r²SCAN relaxation and search for lower states, in the DFT code, 2 runs (257 atoms): 834 to 1,040 s each on 32 vCPUs (AMD EPYC 9755)."]}